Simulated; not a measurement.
{"formula": "ZnSiN2", "space_group": "Pna2_1", "property": "relaxed structure and ground state", "method": {"name": "OFR2", "program": "VASP 6.6.1", "in_general": "The crystal is relaxed with density functional theory in VASP, a plane-wave PAW code, using OFR2, a meta-GGA functional that takes the density's Laplacian in place of the orbitals' kinetic energy, with spin. DFT starts from a learned potential's guess (PET-MAD or PET-OMat) where that lies near the starting structure, and from the starting structure too where the guess goes far. A few collinear magnetic orders are tried wherever a moment survives, and the relaxation keeps the starting symmetry unless such an order lowers it. All this is at 0 K, for perfectly ordered crystals, without zero-point energy, spin–orbit coupling, a Hubbard U or long-range dispersion forces. VASP gives the energies, forces and stresses, and our own optimiser moves the atoms and the cell, with the stress corrected for the finite cutoff. In our tests 14 of 17 magnets with up to four atoms gave a result, for 4 to 38 core-hours each, and most larger ones hadn't after three hours on 16 CPUs. Its stress missed its energy's slope by enough to move the volumes of elemental H, Mn and Fe by 4 to 5%, and its forces on Zr were noisy by up to 0.08 eV/Å. Two elements that it doesn't take here converged in it to energies that seem too low by over 0.1 eV per atom, and a compound could do the same.", "caveats": ["In our tests this functional took one or more elements, which it isn't run on, to energies that seem too low by over 0.1 eV per atom. A compound could do the same."]}, "values": {"volume_Å3_per_atom": 10.29, "density_g_per_cm3": 4.9, "formation_energy_eV_per_atom": -0.88, "band_gap_eV": 3.4, "least_direct_gap_eV": 3.59, "magnetic_order": "none"}, "structure": {"cell": {"a": 5.241, "b": 6.245, "c": 5.033}, "sites": [["Zn", "4a", 0.084, 0.1245, 0], ["Si", "4a", 0.0732, 0.6251, 0.0001], ["N", "4a", 0.0568, 0.6004, 0.3472], ["N", "4a", 0.1063, 0.1503, 0.4029]], "relaxed_in": "OFR2", "starting_structure": "a calculated one from the Materials Project", "before_relaxation": {"space_group": "Pna2_1", "cell": {"a": 5.239, "b": 6.252, "c": 5.025}, "sites": [["Zn", "4a", 0.0835, 0.1244, 0], ["Si", "4a", 0.0727, 0.6251, 0.0006], ["N", "4a", 0.0557, 0.5985, 0.3462], ["N", "4a", 0.108, 0.1522, 0.4054]]}}, "notes_on_the_results": {"notes": ["Relaxed ZnSiN₂: space group Pna2_1, 16 atoms in the primitive cell, 10.29 Å³ per atom, 4.90 g/cm³", "Neighbours: Zn has 4 N (1 at 2.02 and 3 at 2.04 Å) [ZnN₄ tetrahedron, angles 105 to 116°]. Si has 4 N (1 at 1.74 and 3 at 1.76 Å) [SiN₄ tetrahedron]. N1 has 2 Si at 1.74 and 1.76 Å (122° apart) and 2 Zn at 2.02 and 2.04 Å. N2 has 2 Si at 1.76 Å (120° apart) and 2 Zn at 2.04 Å. The shortest Zn–Si distance is 3.00 Å, Si–Si 3.05 Å and Zn–Zn 3.05 Å.", "Formation energy: −0.880 eV per atom, from hcp Zn (space group P6_3/mmc), Si (space group Fd-3m) and N₂ molecules.", "Magnetism: no moments survive from a start with parallel spins.", "Band gap (OFR2): 3.40 eV, indirect, from the zone-boundary point k = (0, 0.5, 0.5) to Γ. The least direct gap is 3.59 eV, at Γ. Here k is in the reciprocal axes of the conventional cell."]}, "run_times": {"this_calculation": ["VASP, OFR2 single point, 2 runs (16 atoms): 2.6 min (36 k-points, spin-polarised, light settings) and 3.5 min (120 k-points) on 4 vCPUs (AMD EPYC).", "The learned potential PET-OMat, finite-difference Hessian to precondition DFT's relaxation (16 atoms): 5 s on 4 vCPUs (AMD EPYC).", "VASP, OFR2 relaxation (16 atoms, 36 k-points, 4 steps): 2.9 min on 16 vCPUs (AMD EPYC).", "VASP, OFR2 single point with band energies (16 atoms, 72 k-points, bands at 139 k-points): 4.0 min on 16 vCPUs (Intel Xeon).", "Together these used 2.2 vCPU-hours."]}}